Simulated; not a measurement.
{"formula": "NiAsS", "space_group": "P2_13", "property": "dilute substitutional solute", "of": {"solute": "Nb"}, "method": {"name": "r²SCAN supercell, relaxed in a fixed cell and corrected for its strain", "program": "dft", "known_error": "In pure non-magnetic metals, plain r²SCAN missed 22 measured heats of solution by 0.13 eV on average and up to 0.5, 32 changes of volume by 0.6 Å³ and up to 3.8, with transition metals' the worst, and 18 bindings with a vacancy by 0.07 eV and up to 0.2, and all three heats at saturation were 0.3 to 0.7 eV too high; no compound was checked; no magnet was checked in this functional."}, "notes": ["One atom of Nb took the place of one of Ni or As or S in a ferromagnetic supercell of 48 atoms that repeats every 9.8 Å, and the atoms were relaxed in the fixed cell. Each of three unlike sites was calculated."], "caution": "Some of these results are doubtful; see the notes after them.", "values": {"heat_of_solution_from_its_element_eV": null, "heat_of_solution_at_saturation_eV": null, "change_of_volume_Å3_per_solute_atom": null}, "structure": {"cell": {"a": 5.676}, "sites": [["Ni", "4a", 0.2553, 0.2553, 0.2553], ["As", "4a", 0.6311, 0.6311, 0.6311], ["S", "4a", 0.8649, 0.8649, 0.8649]], "relaxed_in": "r²SCAN", "starting_structure": "a measured one from the Crystallography Open Database"}, "ground_state": {"method": "r²SCAN", "program": "dft", "energy_above_hull_meV_per_atom": 0, "magnetic_order": "ferromagnetic", "kind_of_order_is_decided_in_this_method": false}, "notes_on_the_results": {"notes": ["With the Nb on As, a check fails. It changes the moments of atoms over 5.0 Å away by up to 0.3 μB, so the supercell has left the crystal's magnetic state. So the numbers below are only as calculated, and none counts as a value.", "Its heat of solution on Ni is −0.32 eV, counted from bcc Nb (space group Im-3m), so dissolving it gives off heat. That is for the growth of the host that favours the solute most, with a chemical potential, counted from the element at 0 K, of −0.81 eV for Ni, in equilibrium with solid As₄S₄ from the Materials Project. The heat would be 0.07 eV on As and 1.34 eV on S, in the growth that favours each. So those differences needn't be site preferences. The Nb prefers the site of Ni to that of As by 0.54 eV where the host is grown poorest in Ni, and the site of Ni to that of As by 0.08 eV where it is poorest in As or S. At saturation the heat on Ni is 2.79 eV, with chemical potentials, counted from the elements at 0 K, of −3.11 eV for Nb and −0.81 eV for Ni, in equilibrium with solid NiAs₂ from the Materials Project, solid As₄S₄ from the Materials Project and solid Nb₂Ni₃S₈ (structure by analogy). That heat depends on how stable solid Nb₂Ni₃S₈ really is, for which only a predicted structure was used. The higher the heat at saturation, the less dissolves.", "With the Nb on Ni, relaxing moves the nearest atoms: 3 S by 0.17 Å outwards; 3 As by 0.06 Å outwards. The Nb ends 0.27 Å off the site, and as nearest neighbours has 3 S at 2.39 Å and 3 As at 2.61 Å. By the cell's stress and the host's bulk modulus, each atom of Nb would swell the crystal by 12.6 Å³, or 83% of a mean atom's volume. For the fixed cell's strain, 0.05 eV has been taken off its energy there. For a large misfit, larger cells changed the heats by up to 0.2 eV in our three tests, and may change them by more. The Nb has a moment of 0.33 μB, against the host's. It changes the crystal's net moment by −3.79 μB.", "With the Nb on S, a check fails. It changes the moments of atoms over 5.0 Å away by up to 1.0 μB, so the supercell has left the crystal's magnetic state. That bears only on a much dearer site's figure.", "No site between the atoms was calculated. Each cell was relaxed again after the Nb had been pushed 0.3 Å off its place, so that no symmetry could hold it. That gained no more than 0.02 eV. A lower form may still have been missed. Zero-point motion and the entropy of vibrations are left out.", "The remaining notes are on the crystal's structure and ground state.", "The magnetic order is undecided, since the lowest states are too close to rank with confidence. DFT often gives a metal weak moments that the real one lacks, so this one's may not be real."]}, "run_times": {"this_property": ["Choice of a supercell: 2 s on 16 vCPUs (AMD EPYC).", "r²SCAN single point, 12 runs: from 20 s (12 atoms, 864 k-points, spin-polarised) to 5.5 min (48 atoms, 6×6×6 k-mesh, spin-polarised) on 16 vCPUs (AMD EPYC), summing to 17 min.", "r²SCAN relaxation in a fixed cell, 10 runs (48 atoms, 3×3×3 k-mesh): from 63 s (6 steps) to 4.6 min (spin-polarised, 6 steps) on 16 vCPUs (AMD EPYC), summing to 22 min.", "Together these used 10 vCPU-hours.", "Its runs, timed or not, include those on the perfect crystal, but not any shared ones behind its elements' energies and its competing phases."]}}